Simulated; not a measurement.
{"formula": "Sr2Ca6IrAu", "space_group": "Fm-3m", "property": "orbital make-up of the electronic states", "method": {"name": "r²SCAN, with Löwdin's projections of the states", "program": "our DFT code", "known_error": "In our tests on 61 crystals, our DFT code and VASP agreed within 0.05 eV on a centre and 1 point on a share nine times in ten, but another choice of orbitals often changes a share by 10 to 60% of itself, and typically moves a centre by 0.1 eV, or by 0.3 for an early metal's d and 0.7 for a metal's p."}, "notes": ["Our DFT code projects the states on free atoms' orbitals, made orthogonal by Löwdin's method, and our own script averages over energy, so counts and shares are approximate.", "A shell's centre is the mean energy of the middle 80% of its filled states, over all its element's atoms, and its marks are the means around their 10% and 90% points. Its count includes its share of the bonds, so a formally empty shell has one too.", "Energies are from the Fermi level, and states are counted down to −12 eV. A shell may have gaps between its marks, so its centre is a mean and needn't be a level. Weight in a distant band can pull a mark far out, and the centre too.", "Densities of states are of both spins, and are converged to about 5%, except beside narrow peaks and in dips. Those at the Fermi level are averaged over about 0.1 eV, so beside a steep edge they take in its tail.", "The rest of the states lies in shells that aren't named, such as most elements' outer s, or in no orbital, as between the atoms. Most metals' empty p shells aren't projected on, so their neighbours' counts and shares take in part of that weight.", "The empty d shells of Sr and Ca are projected on for the shares, and not for the counts.", "The d shells of Sr and Ca are wide enough to take in part of the neighbours' states, so their weight at the Fermi level can be too high.", "These states are calculated without spin–orbit coupling, which would split Au 5d and Ir 5d."], "values": {"filled_shells": {"Ir 5d": {"electrons_per_atom": 9.0, "centre_eV": -2.01, "lower_mark_eV": -2.2, "upper_mark_eV": -1.7}, "Au 5d": {"electrons_per_atom": 9.9, "centre_eV": -4.88, "lower_mark_eV": -5.0, "upper_mark_eV": -4.8}}, "states_at_the_fermi_level_per_eV_per_atom": 0.64, "mean_states_per_eV_per_atom_in_ranges_from_the_fermi_level": {"−1.5 to 0 eV": 0.55, "−0.3 to 0 eV": 0.69, "0 to 0.3 eV": 0.56, "0 to 1.5 eV": 0.93}, "shares_at_the_fermi_level_percent": {"Ca 3d": 37, "Sr 4d": 33, "Ir 5d": 2, "the rest": 27}, "states_at_the_fermi_level_per_eV_per_atom_of_its_element": {"Sr 4d": 1.07, "Ca 3d": 0.39, "Ir 5d": 0.16, "Au 5d": 0.03}}, "structure": {"cell": {"a": 11.512}, "sites": [["Sr", "8c", 0.25, 0.25, 0.25], ["Ca", "24e", 0.2417, 0, 0], ["Ir", "4a", 0, 0, 0], ["Au", "4b", 0.5, 0.5, 0.5]], "relaxed_in": "r²SCAN", "starting_structure": "a calculated one from the Alexandria database"}, "ground_state": {"method": "r²SCAN", "program": "our DFT code", "energy_above_hull_meV_per_atom": 36, "magnetic_order": "none"}, "notes_on_the_results": {"notes": ["Within 1.5 eV of the Fermi level the density of states, per eV and atom and averaged over about 0.1 eV, is highest (1.30) at +0.50 eV. Within 1.5 eV of the Fermi level it is lowest (0.30) at −1.45 eV."]}, "run_times": {"this_property": ["Our DFT code, r²SCAN single point with density of states, 2 runs (10 atoms, 6×6×6 k-mesh, 10×10×10 k-mesh for the density of states): 12 to 16 s each on 16 vCPUs (AMD EPYC).", "Of these, the runs added for the analysis of the shells (methods run: r²SCAN) used 4.3 vCPU-minutes.", "Of these, the runs added for the analysis of the Fermi level (methods run: r²SCAN) used 3.2 vCPU-minutes.", "A calculation may also rest on runs that weren't added for it."]}}